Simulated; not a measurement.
{"material": "amorphous Ti₁O₁.₂₂N₀.₅₂ on GaN", "family": "amorphous insulators on GaN and silicon carbide", "design": {"channel": "GaN", "host": "Ti", "guest": null, "share": 0.1, "nitrogen": 0.3}, "what": "one periodic stack of amorphous Ti₁O₁.₂₂N₀.₅₂ and GaN(0001), with two interfaces", "formula": "Ga120Ti42H18N144O57", "method": "Quenched from the melt with the learned potential PET-MAD, and partly relaxed in r²SCAN with the channel's inner planes held. The barriers use this stack's line-up, HSE06 edges for the channel, and dielectric-dependent PBE0 edges for the vibrating glass. The channel is two mirrored halves, whose backs are capped with hydrogen and face each other across a gap.", "check_against_measurements": {"summary": "Barriers for holes were compared with 18 photoemission values from three groups, mostly of simple oxides on GaN. A change of insulator within one group's values was 0.63 eV off, against 1.03 eV for predicting no change, but among the metal oxides alone it was hardly better than predicting no change. Barriers for electrons failed the same check (1.6 eV off, no better than no change), and oxynitrides, the interface's own dipole and the other properties are unchecked.", "properties": {"barrier for holes": {"bar": "missed, with an error in a change of 0.63 eV, where 0.5 was allowed and predicting no change gives 1.03", "least_change_taken_as_resolved": "0.65 eV"}}, "failed": {"barrier for electrons": "an error in a change of 1.63 eV, against a bar of 0.50 and 1.60 for predicting no change"}}, "known_limit": "Against 12 measured cases on GaN and SiC, ten of this method's conduction edges were within about 0.8 eV, as often high as low. MgO's was about 3 eV too low, and that of an oxide of Al and Ti 1.5 eV too high. So a change in the barrier for electrons between insulators was no better than predicting none.", "caveats": ["By our own rule, a cell is partly crystallised if its cations' strongest Bragg peak is over half a perfect crystal's. Glassy ones have 0.15 to 0.4 of it, and some lie between.", "The hybrid's gaps of these glasses can miss those of real films by about 2 eV either way. Silica's is 9.9 eV against a measured 8.9 (Afanas'ev and Stesmans, 2000), and MgO's barriers on GaN are 2.3 eV for holes and 0.1 for electrons, against a measured 1.2 and 2.8 (Supardan and colleagues, 2019)."], "against_photoemission": "This very pair wasn't compared. In the check's TiO₂ on GaN, the insulator's conduction edge over the channel's valence edge is 0.53 eV above one group's measured value, and the barrier for holes is 0.34 eV above one group's measured value. Nitrogen moves the valence edge, and this design may miss by another amount.", "quench_ps": 14.4, "partly_crystallised": false, "strongest_bragg_peak_of_the_cations": 0.384, "barriers_ev": {"electrons": 0.087, "holes": -0.155}, "r2scan_gap_at_one_k_point_ev": 2.114, "largest_force_left_ev_angstrom": 0.118, "structure_from_learned_potential": {"lattice_angstrom": [[9.567, 5.524, 0.0], [-9.567, 5.524, 0.0], [0.0, 0.0, 45.705]], "sites_fractional": [["Ga", 0.9963, 0.4965, 0.6161], ["Ga", 0.1616, 0.8321, 0.6128], ["Ga", 0.9983, 0.9988, 0.6132], ["Ga", 0.1669, 0.3341, 0.6125], ["Ga", 0.3325, 0.6653, 0.6137], ["Ga", 0.3315, 0.1651, 0.6127], ["Ga", 0.4991, 0.4968, 0.6151], ["Ga", 0.6645, 0.8309, 0.6131], ["Ga", 0.4959, 0.9982, 0.6125], ["Ga", 0.6653, 0.3335, 0.6136], ["Ga", 0.8324, 0.6647, 0.6141], ["Ga", 0.8316, 0.1653, 0.6127], ["N", 0.1636, 0.6642, 0.6012], ["N", 0.3291, 0.998, 0.5985], ["N", 0.1651, 0.1663, 0.5996], ["N", 0.3349, 0.4994, 0.5995], ["N", 0.4977, 0.8321, 0.5997], ["N", 0.4983, 0.3321, 0.5998], ["N", 0.6641, 0.6624, 0.6004], ["N", 0.8314, 0.9984, 0.5997], ["N", 0.6642, 0.166, 0.6002], ["N", 0.8324, 0.4981, 0.5995], ["N", 0.9958, 0.832, 0.599], ["N", 1.0, 0.3333, 0.5997], ["Ga", 0.1659, 0.6659, 0.5577], ["Ga", 0.3326, 0.9997, 0.5565], ["Ga", 0.1666, 0.1666, 0.5569], ["Ga", 0.3342, 0.5, 0.557], ["Ga", 0.4996, 0.833, 0.557], ["Ga", 0.5001, 0.3337, 0.5571], ["Ga", 0.6664, 0.6654, 0.5574], ["Ga", 0.8333, 0.9997, 0.557], ["Ga", 0.6664, 0.167, 0.5571], ["Ga", 0.8339, 0.4999, 0.5573], ["Ga", 0.9993, 0.8331, 0.5568], ["Ga", 0.0003, 0.3339, 0.5571], ["N", 0.0, 0.5, 0.5431], ["N", 0.1667, 0.8333, 0.5431], ["N", 0.0, 0.0, 0.5431], ["N", 0.1667, 0.3333, 0.5431], ["N", 0.3333, 0.6667, 0.5431], ["N", 0.3333, 0.1667, 0.5431], ["N", 0.5, 0.5, 0.5431], ["N", 0.6667, 0.8333, 0.5431], ["N", 0.5, 0.0, 0.5431], ["N", 0.6667, 0.3333, 0.5431], ["N", 0.8333, 0.6667, 0.5431], ["N", 0.8333, 0.1667, 0.5431], ["Ga", 0.0, 0.5, 0.5002], ["Ga", 0.1667, 0.8333, 0.5002], ["Ga", 0.0, 0.0, 0.5002], ["Ga", 0.1667, 0.3333, 0.5002], ["Ga", 0.3333, 0.6667, 0.5002], ["Ga", 0.3333, 0.1667, 0.5002], ["Ga", 0.5, 0.5, 0.5002], ["Ga", 0.6667, 0.8333, 0.5002], ["Ga", 0.5, 0.0, 0.5002], ["Ga", 0.6667, 0.3333, 0.5002], ["Ga", 0.8333, 0.6667, 0.5002], ["Ga", 0.8333, 0.1667, 0.5002], ["N", 0.1667, 0.6667, 0.4862], ["N", 0.3333, 1.0, 0.4862], ["N", 0.1667, 0.1667, 0.4862], ["N", 0.3333, 0.5, 0.4862], ["N", 0.5, 0.8333, 0.4862], ["N", 0.5, 0.3333, 0.4862], ["N", 0.6667, 0.6667, 0.4862], ["N", 0.8333, 1.0, 0.4862], ["N", 0.6667, 0.1667, 0.4862], ["N", 0.8333, 0.5, 0.4862], ["N", 0.0, 0.8333, 0.4862], ["N", 1.0, 0.3333, 0.4862], ["Ga", 0.1667, 0.6667, 0.4434], ["Ga", 0.3333, 1.0, 0.4434], ["Ga", 0.1667, 0.1667, 0.4434], ["Ga", 0.3333, 0.5, 0.4434], ["Ga", 0.5, 0.8333, 0.4434], ["Ga", 0.5, 0.3333, 0.4434], ["Ga", 0.6667, 0.6667, 0.4434], ["Ga", 0.8333, 1.0, 0.4434], ["Ga", 0.6667, 0.1667, 0.4434], ["Ga", 0.8333, 0.5, 0.4434], ["Ga", 0.0, 0.8333, 0.4434], ["Ga", 1.0, 0.3333, 0.4434], ["N", 0.0, 0.5, 0.4294], ["N", 0.1667, 0.8333, 0.4294], ["N", 0.0, 0.0, 0.4294], ["N", 0.1667, 0.3333, 0.4294], ["N", 0.3333, 0.6667, 0.4294], ["N", 0.3333, 0.1667, 0.4294], ["N", 0.5, 0.5, 0.4294], ["N", 0.6667, 0.8333, 0.4294], ["N", 0.5, 0.0, 0.4294], ["N", 0.6667, 0.3333, 0.4294], ["N", 0.8333, 0.6667, 0.4294], ["N", 0.8333, 0.1667, 0.4294], ["Ga", 0.0, 0.5, 0.3866], ["Ga", 0.1667, 0.8333, 0.3866], ["Ga", 0.0, 0.0, 0.3866], ["Ga", 0.1667, 0.3333, 0.3866], ["Ga", 0.3333, 0.6667, 0.3866], ["Ga", 0.3333, 0.1667, 0.3866], ["Ga", 0.5, 0.5, 0.3866], ["Ga", 0.6667, 0.8333, 0.3866], ["Ga", 0.5, 0.0, 0.3866], ["Ga", 0.6667, 0.3333, 0.3866], ["Ga", 0.8333, 0.6667, 0.3866], ["Ga", 0.8333, 0.1667, 0.3866], ["N", 0.1667, 0.6667, 0.3726], ["N", 0.3333, 1.0, 0.3726], ["N", 0.1667, 0.1667, 0.3726], ["N", 0.3333, 0.5, 0.3726], ["N", 0.5, 0.8333, 0.3726], ["N", 0.5, 0.3333, 0.3726], ["N", 0.6667, 0.6667, 0.3726], ["N", 0.8333, 1.0, 0.3726], ["N", 0.6667, 0.1667, 0.3726], ["N", 0.8333, 0.5, 0.3726], ["N", 0.0, 0.8333, 0.3726], ["N", 1.0, 0.3333, 0.3726], ["H", 0.3333, 1.0, 0.3503], ["H", 0.1667, 0.1667, 0.3503], ["H", 0.3333, 0.5, 0.3503], ["H", 0.5, 0.8333, 0.3503], ["H", 0.6667, 0.6667, 0.3503], ["H", 0.6667, 0.1667, 0.3503], ["H", 0.8333, 0.5, 0.3503], ["H", 0.0, 0.8333, 0.3503], ["H", 1.0, 0.3333, 0.3503], ["Ga", 0.9968, 0.5048, 0.9982], ["Ga", 0.1609, 0.8317, 0.0012], ["Ga", 0.9994, 0.9976, 0.9999], ["Ga", 0.1684, 0.3401, 0.9987], ["Ga", 0.3318, 0.6704, 0.0003], ["Ga", 0.3324, 0.1672, 0.9985], ["Ga", 0.496, 0.5031, 0.9996], ["Ga", 0.6624, 0.8341, 0.0006], ["Ga", 0.4979, 0.0009, 0.0007], ["Ga", 0.6635, 0.3375, 0.9983], ["Ga", 0.8306, 0.6654, 0.9985], ["Ga", 0.8309, 0.1676, 0.0075], ["N", 0.1635, 0.6653, 0.0143], ["N", 0.3306, 0.0003, 0.0138], ["N", 0.1659, 0.1701, 0.012], ["N", 0.3303, 0.5034, 0.0147], ["N", 0.497, 0.8359, 0.0151], ["N", 0.4967, 0.3357, 0.0134], ["N", 0.6653, 0.6687, 0.0132], ["N", 0.833, 0.0009, 0.0141], ["N", 0.6641, 0.1695, 0.0142], ["N", 0.8296, 0.499, 0.0141], ["N", 0.9948, 0.8314, 0.0153], ["N", 0.9987, 0.3359, 0.0134], ["Ga", 0.1663, 0.6662, 0.0567], ["Ga", 0.3324, 0.9999, 0.0566], ["Ga", 0.1673, 0.1675, 0.0559], ["Ga", 0.3334, 0.5008, 0.0569], ["Ga", 0.4991, 0.8332, 0.0572], ["Ga", 0.4996, 0.3337, 0.0562], ["Ga", 0.667, 0.6664, 0.0563], ["Ga", 0.8335, 0.9983, 0.0576], ["Ga", 0.6646, 0.1674, 0.0576], ["Ga", 0.8331, 0.5001, 0.0563], ["Ga", 0.999, 0.8323, 0.0571], ["Ga", 0.0022, 0.3361, 0.0571], ["N", 0.0, 0.5, 0.0708], ["N", 0.1667, 0.8333, 0.0708], ["N", 0.0, 0.0, 0.0708], ["N", 0.1667, 0.3333, 0.0708], ["N", 0.3333, 0.6667, 0.0708], ["N", 0.3333, 0.1667, 0.0708], ["N", 0.5, 0.5, 0.0708], ["N", 0.6667, 0.8333, 0.0708], ["N", 0.5, 0.0, 0.0708], ["N", 0.6667, 0.3333, 0.0708], ["N", 0.8333, 0.6667, 0.0708], ["N", 0.8333, 0.1667, 0.0708], ["Ga", 0.0, 0.5, 0.1136], ["Ga", 0.1667, 0.8333, 0.1136], ["Ga", 0.0, 0.0, 0.1136], ["Ga", 0.1667, 0.3333, 0.1136], ["Ga", 0.3333, 0.6667, 0.1136], ["Ga", 0.3333, 0.1667, 0.1136], ["Ga", 0.5, 0.5, 0.1136], ["Ga", 0.6667, 0.8333, 0.1136], ["Ga", 0.5, 0.0, 0.1136], ["Ga", 0.6667, 0.3333, 0.1136], ["Ga", 0.8333, 0.6667, 0.1136], ["Ga", 0.8333, 0.1667, 0.1136], ["N", 0.1667, 0.6667, 0.1277], ["N", 0.3333, 1.0, 0.1277], ["N", 0.1667, 0.1667, 0.1277], ["N", 0.3333, 0.5, 0.1277], ["N", 0.5, 0.8333, 0.1277], ["N", 0.5, 0.3333, 0.1277], ["N", 0.6667, 0.6667, 0.1277], ["N", 0.8333, 1.0, 0.1277], ["N", 0.6667, 0.1667, 0.1277], ["N", 0.8333, 0.5, 0.1277], ["N", 0.0, 0.8333, 0.1277], ["N", 1.0, 0.3333, 0.1277], ["Ga", 0.1667, 0.6667, 0.1705], ["Ga", 0.3333, 1.0, 0.1705], ["Ga", 0.1667, 0.1667, 0.1705], ["Ga", 0.3333, 0.5, 0.1705], ["Ga", 0.5, 0.8333, 0.1705], ["Ga", 0.5, 0.3333, 0.1705], ["Ga", 0.6667, 0.6667, 0.1705], ["Ga", 0.8333, 1.0, 0.1705], ["Ga", 0.6667, 0.1667, 0.1705], ["Ga", 0.8333, 0.5, 0.1705], ["Ga", 0.0, 0.8333, 0.1705], ["Ga", 1.0, 0.3333, 0.1705], ["N", 0.0, 0.5, 0.1845], ["N", 0.1667, 0.8333, 0.1845], ["N", 0.0, 0.0, 0.1845], ["N", 0.1667, 0.3333, 0.1845], ["N", 0.3333, 0.6667, 0.1845], ["N", 0.3333, 0.1667, 0.1845], ["N", 0.5, 0.5, 0.1845], ["N", 0.6667, 0.8333, 0.1845], ["N", 0.5, 0.0, 0.1845], ["N", 0.6667, 0.3333, 0.1845], ["N", 0.8333, 0.6667, 0.1845], ["N", 0.8333, 0.1667, 0.1845], ["Ga", 0.0, 0.5, 0.2273], ["Ga", 0.1667, 0.8333, 0.2273], ["Ga", 0.0, 0.0, 0.2273], ["Ga", 0.1667, 0.3333, 0.2273], ["Ga", 0.3333, 0.6667, 0.2273], ["Ga", 0.3333, 0.1667, 0.2273], ["Ga", 0.5, 0.5, 0.2273], ["Ga", 0.6667, 0.8333, 0.2273], ["Ga", 0.5, 0.0, 0.2273], ["Ga", 0.6667, 0.3333, 0.2273], ["Ga", 0.8333, 0.6667, 0.2273], ["Ga", 0.8333, 0.1667, 0.2273], ["N", 0.1667, 0.6667, 0.2413], ["N", 0.3333, 1.0, 0.2413], ["N", 0.1667, 0.1667, 0.2413], ["N", 0.3333, 0.5, 0.2413], ["N", 0.5, 0.8333, 0.2413], ["N", 0.5, 0.3333, 0.2413], ["N", 0.6667, 0.6667, 0.2413], ["N", 0.8333, 1.0, 0.2413], ["N", 0.6667, 0.1667, 0.2413], ["N", 0.8333, 0.5, 0.2413], ["N", 0.0, 0.8333, 0.2413], ["N", 1.0, 0.3333, 0.2413], ["H", 0.3333, 1.0, 0.2636], ["H", 0.1667, 0.1667, 0.2636], ["H", 0.3333, 0.5, 0.2636], ["H", 0.5, 0.8333, 0.2636], ["H", 0.6667, 0.6667, 0.2636], ["H", 0.6667, 0.1667, 0.2636], ["H", 0.8333, 0.5, 0.2636], ["H", 0.0, 0.8333, 0.2636], ["H", 1.0, 0.3333, 0.2636], ["O", 0.8247, 0.3441, 0.7034], ["O", 0.1211, 0.284, 0.7583], ["O", 0.1549, 0.7502, 0.8049], ["Ti", 0.9761, 0.8212, 0.6778], ["N", 0.559, 0.95, 0.8338], ["N", 0.9911, 0.5059, 0.9567], ["Ti", 0.5139, 0.0019, 0.7178], ["Ti", 0.817, 0.4769, 0.9386], ["N", 0.3146, 0.2862, 0.7023], ["Ti", 0.9325, 0.2983, 0.6782], ["Ti", 0.7326, 0.352, 0.7372], ["N", 0.8356, 0.6487, 0.957], ["Ti", 0.1762, 0.2505, 0.8897], ["Ti", 0.2967, 0.1141, 0.7268], ["N", 0.0833, 0.7857, 0.9074], ["O", 0.8588, 0.5135, 0.8082], ["O", 0.7173, 0.9111, 0.8001], ["Ti", 0.3518, 0.5286, 0.9339], ["Ti", 0.2356, 0.7451, 0.8403], ["Ti", 0.9627, 0.2537, 0.7806], ["N", 0.5498, 0.6987, 0.7114], ["O", 0.9464, 0.7895, 0.8558], ["O", 0.0487, 0.0049, 0.7631], ["Ti", 0.9658, 0.6629, 0.8785], ["O", 0.7523, 0.7321, 0.757], ["Ti", 0.5262, 0.7679, 0.8246], ["O", 0.1964, 0.0378, 0.8075], ["N", 0.3166, 0.9268, 0.8584], ["O", 0.8338, 0.168, 0.653], ["Ti", 0.5024, 0.1704, 0.9401], ["O", 0.4573, 0.9907, 0.6519], ["Ti", 0.4776, 0.4092, 0.781], ["O", 0.8225, 0.5246, 0.8991], ["Ti", 0.2302, 0.4565, 0.8258], ["O", 0.6336, 0.1657, 0.7463], ["O", 0.0008, 0.6981, 0.7606], ["O", 0.6185, 0.5622, 0.8073], ["O", 0.2718, 0.5074, 0.7114], ["O", 0.0137, 0.0051, 0.6539], ["O", 0.4747, 0.468, 0.6569], ["O", 0.3342, 0.1622, 0.6536], ["O", 0.0263, 0.2076, 0.6977], ["O", 0.5167, 0.0243, 0.9596], ["O", 0.9132, 0.8098, 0.7997], ["O", 0.4491, 0.6902, 0.7863], ["Ti", 0.9705, 0.9402, 0.8758], ["Ti", 0.7798, 0.6176, 0.7902], ["Ti", 0.178, 0.1702, 0.7879], ["N", 0.5072, 0.8903, 0.7496], ["O", 0.1538, 0.0101, 0.699], ["N", 0.3392, 0.2382, 0.7605], ["Ti", 0.0292, 0.5568, 0.7821], ["O", 0.3185, 0.8666, 0.7042], ["Ti", 0.2768, 0.3695, 0.7343], ["O", 0.9009, 0.4059, 0.7585], ["N", 0.6591, 0.4574, 0.707], ["O", 0.4627, 0.1245, 0.899], ["O", 0.1338, 0.8096, 0.9615], ["O", 0.6266, 0.7559, 0.8567], ["O", 0.9904, 0.9622, 0.9609], ["O", 0.849, 0.8406, 0.9069], ["Ti", 0.7485, 0.3133, 0.8265], ["Ti", 0.1566, 0.7634, 0.7299], ["O", 0.3447, 0.8598, 0.9176], ["O", 0.3404, 0.7009, 0.9595], ["Ti", 0.818, 0.1549, 0.8955], ["O", 0.8383, 0.2952, 0.9191], ["N", 0.4541, 0.5117, 0.7518], ["O", 0.6398, 0.8648, 0.9624], ["O", 0.6577, 0.8198, 0.6526], ["Ti", 0.1884, 0.706, 0.9336], ["O", 0.1716, 0.3827, 0.9592], ["Ti", 0.7597, 0.0549, 0.8325], ["O", 0.3551, 0.156, 0.9585], ["Ti", 0.63, 0.6047, 0.7285], ["N", 0.4513, 0.1446, 0.7044], ["N", 0.6529, 0.3309, 0.9566], ["O", 0.3246, 0.3831, 0.9096], ["Ti", 0.412, 0.6927, 0.7484], ["N", 0.7747, 0.1882, 0.8014], ["O", 0.4603, 0.5176, 0.961], ["Ti", 0.0432, 0.3936, 0.9329], ["N", 0.9631, 0.4617, 0.657], ["O", 0.333, 0.6318, 0.6535], ["O", 0.6572, 0.3581, 0.6545], ["O", 0.0132, 0.2205, 0.9079], ["N", 0.6607, 0.9771, 0.9065], ["Ti", 0.5251, 0.0865, 0.8569], ["N", 0.1558, 0.0666, 0.8864], ["Ti", 0.1354, 0.1612, 0.6782], ["Ti", 0.6876, 0.8558, 0.6899], ["O", 0.0108, 0.6996, 0.7023], ["O", 0.1564, 0.8592, 0.6531], ["O", 0.6491, 0.0, 0.6978], ["O", 0.0788, 0.616, 0.8587], ["O", 0.8421, 0.8381, 0.6997], ["O", 0.1796, 0.337, 0.6542], ["O", 0.5082, 0.7042, 0.915], ["Ti", 0.2692, 0.9628, 0.8937], ["N", 0.0813, 0.4401, 0.802], ["O", 0.6649, 0.4486, 0.7643], ["O", 0.1689, 0.3371, 0.8564], ["O", 0.0003, 0.1459, 0.8054], ["N", 0.182, 0.5464, 0.9151], ["N", 0.3374, 0.6482, 0.8383], ["Ti", 0.3211, 0.9916, 0.6711], ["N", 0.5627, 0.2273, 0.8314], ["O", 0.2079, 0.6511, 0.7503], ["N", 0.8329, 0.0679, 0.7556], ["O", 0.2308, 0.9351, 0.7512], ["N", 0.7501, 0.1953, 0.8595], ["N", 0.8574, 0.6656, 0.6552], ["Ti", 0.5213, 0.8717, 0.9371], ["Ti", 0.6699, 0.8165, 0.8938], ["Ti", 0.9713, 0.8145, 0.9408], ["O", 0.8641, 0.0235, 0.8642], ["Ti", 0.8568, 0.9204, 0.7716], ["O", 0.314, 0.3639, 0.806], ["Ti", 0.6696, 0.0346, 0.7714], ["Ti", 0.8314, 0.5034, 0.6752], ["Ti", 0.507, 0.3263, 0.6821], ["Ti", 0.3341, 0.4991, 0.6736], ["Ti", 0.1007, 0.8749, 0.7854]]}, "structure_after_r2scan": {"lattice_angstrom": [[9.567, 5.524, 0.0], [-9.567, 5.524, 0.0], [0.0, 0.0, 45.705]], "sites_fractional": [["Ga", 0.9981, 0.4944, 0.6162], ["Ga", 0.1645, 0.8326, 0.6134], ["Ga", 0.9996, 0.9976, 0.6139], ["Ga", 0.1682, 0.3319, 0.612], ["Ga", 0.3338, 0.6642, 0.6136], ["Ga", 0.3328, 0.1641, 0.6132], ["Ga", 0.5007, 0.4962, 0.6151], ["Ga", 0.6663, 0.8308, 0.6136], ["Ga", 0.4982, 0.9982, 0.6125], ["Ga", 0.6665, 0.3329, 0.6138], ["Ga", 0.8357, 0.6646, 0.6146], ["Ga", 0.8334, 0.1644, 0.6127], ["N", 0.1649, 0.6639, 0.6013], ["N", 0.3312, 0.9977, 0.5987], ["N", 0.1661, 0.164, 0.5995], ["N", 0.3365, 0.4984, 0.5994], ["N", 0.4996, 0.8316, 0.5999], ["N", 0.4997, 0.3314, 0.6], ["N", 0.6666, 0.6624, 0.6008], ["N", 0.8333, 0.9973, 0.5997], ["N", 0.6663, 0.1661, 0.6001], ["N", 0.834, 0.4973, 0.5998], ["N", 0.9986, 0.832, 0.5993], ["N", 0.0014, 0.3317, 0.5995], ["Ga", 0.1659, 0.6659, 0.5579], ["Ga", 0.3327, 0.9997, 0.5567], ["Ga", 0.1665, 0.166, 0.557], ["Ga", 0.3344, 0.4999, 0.557], ["Ga", 0.4999, 0.833, 0.5571], ["Ga", 0.5001, 0.3335, 0.5573], ["Ga", 0.6668, 0.6656, 0.5577], ["Ga", 0.8337, 0.9996, 0.5571], ["Ga", 0.6666, 0.1671, 0.5572], ["Ga", 0.8338, 0.4999, 0.5575], ["Ga", 0.9996, 0.8331, 0.5571], ["Ga", 0.0003, 0.3339, 0.5571], ["N", 0.0, 0.5, 0.5431], ["N", 0.1667, 0.8333, 0.5431], ["N", 0.0, 0.0, 0.5431], ["N", 0.1667, 0.3333, 0.5431], ["N", 0.3333, 0.6667, 0.5431], ["N", 0.3333, 0.1667, 0.5431], ["N", 0.5, 0.5, 0.5431], ["N", 0.6667, 0.8333, 0.5431], ["N", 0.5, 0.0, 0.5431], ["N", 0.6667, 0.3333, 0.5431], ["N", 0.8333, 0.6667, 0.5431], ["N", 0.8333, 0.1667, 0.5431], ["Ga", 0.0, 0.5, 0.5002], ["Ga", 0.1667, 0.8333, 0.5002], ["Ga", 0.0, 0.0, 0.5002], ["Ga", 0.1667, 0.3333, 0.5002], ["Ga", 0.3333, 0.6667, 0.5002], ["Ga", 0.3333, 0.1667, 0.5002], ["Ga", 0.5, 0.5, 0.5002], ["Ga", 0.6667, 0.8333, 0.5002], ["Ga", 0.5, 0.0, 0.5002], ["Ga", 0.6667, 0.3333, 0.5002], ["Ga", 0.8333, 0.6667, 0.5002], ["Ga", 0.8333, 0.1667, 0.5002], ["N", 0.1667, 0.6667, 0.4862], ["N", 0.3333, 1.0, 0.4862], ["N", 0.1667, 0.1667, 0.4862], ["N", 0.3333, 0.5, 0.4862], ["N", 0.5, 0.8333, 0.4862], ["N", 0.5, 0.3333, 0.4862], ["N", 0.6667, 0.6667, 0.4862], ["N", 0.8333, 1.0, 0.4862], ["N", 0.6667, 0.1667, 0.4862], ["N", 0.8333, 0.5, 0.4862], ["N", 0.0, 0.8333, 0.4862], ["N", 1.0, 0.3333, 0.4862], ["Ga", 0.1667, 0.6667, 0.4434], ["Ga", 0.3333, 1.0, 0.4434], ["Ga", 0.1667, 0.1667, 0.4434], ["Ga", 0.3333, 0.5, 0.4434], ["Ga", 0.5, 0.8333, 0.4434], ["Ga", 0.5, 0.3333, 0.4434], ["Ga", 0.6667, 0.6667, 0.4434], ["Ga", 0.8333, 1.0, 0.4434], ["Ga", 0.6667, 0.1667, 0.4434], ["Ga", 0.8333, 0.5, 0.4434], ["Ga", 0.0, 0.8333, 0.4434], ["Ga", 1.0, 0.3333, 0.4434], ["N", 0.0, 0.5, 0.4294], ["N", 0.1667, 0.8333, 0.4294], ["N", 0.0, 0.0, 0.4294], ["N", 0.1667, 0.3333, 0.4294], ["N", 0.3333, 0.6667, 0.4294], ["N", 0.3333, 0.1667, 0.4294], ["N", 0.5, 0.5, 0.4294], ["N", 0.6667, 0.8333, 0.4294], ["N", 0.5, 0.0, 0.4294], ["N", 0.6667, 0.3333, 0.4294], ["N", 0.8333, 0.6667, 0.4294], ["N", 0.8333, 0.1667, 0.4294], ["Ga", 0.0, 0.5, 0.3866], ["Ga", 0.1667, 0.8333, 0.3866], ["Ga", 0.0, 0.0, 0.3866], ["Ga", 0.1667, 0.3333, 0.3866], ["Ga", 0.3333, 0.6667, 0.3866], ["Ga", 0.3333, 0.1667, 0.3866], ["Ga", 0.5, 0.5, 0.3866], ["Ga", 0.6667, 0.8333, 0.3866], ["Ga", 0.5, 0.0, 0.3866], ["Ga", 0.6667, 0.3333, 0.3866], ["Ga", 0.8333, 0.6667, 0.3866], ["Ga", 0.8333, 0.1667, 0.3866], ["N", 0.1667, 0.6667, 0.3726], ["N", 0.3333, 1.0, 0.3726], ["N", 0.1667, 0.1667, 0.3726], ["N", 0.3333, 0.5, 0.3726], ["N", 0.5, 0.8333, 0.3726], ["N", 0.5, 0.3333, 0.3726], ["N", 0.6667, 0.6667, 0.3726], ["N", 0.8333, 1.0, 0.3726], ["N", 0.6667, 0.1667, 0.3726], ["N", 0.8333, 0.5, 0.3726], ["N", 0.0, 0.8333, 0.3726], ["N", 1.0, 0.3333, 0.3726], ["H", 0.3333, 1.0, 0.3503], ["H", 0.1667, 0.1667, 0.3503], ["H", 0.3333, 0.5, 0.3503], ["H", 0.5, 0.8333, 0.3503], ["H", 0.6667, 0.6667, 0.3503], ["H", 0.6667, 0.1667, 0.3503], ["H", 0.8333, 0.5, 0.3503], ["H", 0.0, 0.8333, 0.3503], ["H", 1.0, 0.3333, 0.3503], ["Ga", 0.0003, 0.5057, 0.9982], ["Ga", 0.1641, 0.8326, 0.0013], ["Ga", 0.0025, 0.999, 0.9997], ["Ga", 0.1714, 0.3409, 0.9991], ["Ga", 0.3351, 0.6714, 0.0004], ["Ga", 0.3358, 0.1682, 0.9985], ["Ga", 0.4988, 0.5038, 0.9999], ["Ga", 0.6648, 0.8349, 0.0005], ["Ga", 0.5009, 0.0018, 0.0007], ["Ga", 0.6667, 0.3389, 0.9984], ["Ga", 0.8336, 0.6668, 0.9984], ["Ga", 0.8327, 0.1681, 0.007], ["N", 0.1668, 0.6665, 0.0144], ["N", 0.3336, 0.0013, 0.0138], ["N", 0.1692, 0.1711, 0.0122], ["N", 0.3333, 0.5046, 0.0148], ["N", 0.5, 0.8371, 0.0152], ["N", 0.4995, 0.3364, 0.0135], ["N", 0.6682, 0.6697, 0.0134], ["N", 0.8359, 0.0018, 0.014], ["N", 0.6666, 0.1707, 0.0143], ["N", 0.8331, 0.5006, 0.014], ["N", 0.998, 0.8327, 0.0152], ["N", 0.0012, 0.3365, 0.0133], ["Ga", 0.1667, 0.6665, 0.0567], ["Ga", 0.3329, 0.0001, 0.0565], ["Ga", 0.1676, 0.1675, 0.0558], ["Ga", 0.3337, 0.501, 0.0569], ["Ga", 0.4994, 0.8335, 0.0572], ["Ga", 0.4999, 0.3339, 0.0562], ["Ga", 0.6674, 0.6666, 0.0562], ["Ga", 0.8339, 0.9985, 0.0573], ["Ga", 0.6649, 0.1676, 0.0574], ["Ga", 0.8334, 0.5004, 0.0562], ["Ga", 0.9992, 0.8323, 0.057], ["Ga", 0.0023, 0.3362, 0.0569], ["N", 0.0, 0.5, 0.0708], ["N", 0.1667, 0.8333, 0.0708], ["N", 0.0, 0.0, 0.0708], ["N", 0.1667, 0.3333, 0.0708], ["N", 0.3333, 0.6667, 0.0708], ["N", 0.3333, 0.1667, 0.0708], ["N", 0.5, 0.5, 0.0708], ["N", 0.6667, 0.8333, 0.0708], ["N", 0.5, 0.0, 0.0708], ["N", 0.6667, 0.3333, 0.0708], ["N", 0.8333, 0.6667, 0.0708], ["N", 0.8333, 0.1667, 0.0708], ["Ga", 0.0, 0.5, 0.1136], ["Ga", 0.1667, 0.8333, 0.1136], ["Ga", 0.0, 0.0, 0.1136], ["Ga", 0.1667, 0.3333, 0.1136], ["Ga", 0.3333, 0.6667, 0.1136], ["Ga", 0.3333, 0.1667, 0.1136], ["Ga", 0.5, 0.5, 0.1136], ["Ga", 0.6667, 0.8333, 0.1136], ["Ga", 0.5, 0.0, 0.1136], ["Ga", 0.6667, 0.3333, 0.1136], ["Ga", 0.8333, 0.6667, 0.1136], ["Ga", 0.8333, 0.1667, 0.1136], ["N", 0.1667, 0.6667, 0.1277], ["N", 0.3333, 1.0, 0.1277], ["N", 0.1667, 0.1667, 0.1277], ["N", 0.3333, 0.5, 0.1277], ["N", 0.5, 0.8333, 0.1277], ["N", 0.5, 0.3333, 0.1277], ["N", 0.6667, 0.6667, 0.1277], ["N", 0.8333, 1.0, 0.1277], ["N", 0.6667, 0.1667, 0.1277], ["N", 0.8333, 0.5, 0.1277], ["N", 0.0, 0.8333, 0.1277], ["N", 1.0, 0.3333, 0.1277], ["Ga", 0.1667, 0.6667, 0.1705], ["Ga", 0.3333, 1.0, 0.1705], ["Ga", 0.1667, 0.1667, 0.1705], ["Ga", 0.3333, 0.5, 0.1705], ["Ga", 0.5, 0.8333, 0.1705], ["Ga", 0.5, 0.3333, 0.1705], ["Ga", 0.6667, 0.6667, 0.1705], ["Ga", 0.8333, 1.0, 0.1705], ["Ga", 0.6667, 0.1667, 0.1705], ["Ga", 0.8333, 0.5, 0.1705], ["Ga", 0.0, 0.8333, 0.1705], ["Ga", 1.0, 0.3333, 0.1705], ["N", 0.0, 0.5, 0.1845], ["N", 0.1667, 0.8333, 0.1845], ["N", 0.0, 0.0, 0.1845], ["N", 0.1667, 0.3333, 0.1845], ["N", 0.3333, 0.6667, 0.1845], ["N", 0.3333, 0.1667, 0.1845], ["N", 0.5, 0.5, 0.1845], ["N", 0.6667, 0.8333, 0.1845], ["N", 0.5, 0.0, 0.1845], ["N", 0.6667, 0.3333, 0.1845], ["N", 0.8333, 0.6667, 0.1845], ["N", 0.8333, 0.1667, 0.1845], ["Ga", 0.0, 0.5, 0.2273], ["Ga", 0.1667, 0.8333, 0.2273], ["Ga", 0.0, 0.0, 0.2273], ["Ga", 0.1667, 0.3333, 0.2273], ["Ga", 0.3333, 0.6667, 0.2273], ["Ga", 0.3333, 0.1667, 0.2273], ["Ga", 0.5, 0.5, 0.2273], ["Ga", 0.6667, 0.8333, 0.2273], ["Ga", 0.5, 0.0, 0.2273], ["Ga", 0.6667, 0.3333, 0.2273], ["Ga", 0.8333, 0.6667, 0.2273], ["Ga", 0.8333, 0.1667, 0.2273], ["N", 0.1667, 0.6667, 0.2413], ["N", 0.3333, 1.0, 0.2413], ["N", 0.1667, 0.1667, 0.2413], ["N", 0.3333, 0.5, 0.2413], ["N", 0.5, 0.8333, 0.2413], ["N", 0.5, 0.3333, 0.2413], ["N", 0.6667, 0.6667, 0.2413], ["N", 0.8333, 1.0, 0.2413], ["N", 0.6667, 0.1667, 0.2413], ["N", 0.8333, 0.5, 0.2413], ["N", 0.0, 0.8333, 0.2413], ["N", 1.0, 0.3333, 0.2413], ["H", 0.3333, 1.0, 0.2636], ["H", 0.1667, 0.1667, 0.2636], ["H", 0.3333, 0.5, 0.2636], ["H", 0.5, 0.8333, 0.2636], ["H", 0.6667, 0.6667, 0.2636], ["H", 0.6667, 0.1667, 0.2636], ["H", 0.8333, 0.5, 0.2636], ["H", 0.0, 0.8333, 0.2636], ["H", 1.0, 0.3333, 0.2636], ["O", 0.8333, 0.3512, 0.704], ["O", 0.1395, 0.2978, 0.7578], ["O", 0.1734, 0.7574, 0.8064], ["Ti", 0.9873, 0.8182, 0.6788], ["N", 0.5801, 0.9553, 0.8354], ["N", 0.0003, 0.5105, 0.9566], ["Ti", 0.5335, 0.0185, 0.7189], ["Ti", 0.8265, 0.4844, 0.9391], ["N", 0.3215, 0.2881, 0.7023], ["Ti", 0.9315, 0.2926, 0.6786], ["Ti", 0.7565, 0.364, 0.7397], ["N", 0.8448, 0.6539, 0.957], ["Ti", 0.1888, 0.2526, 0.8904], ["Ti", 0.3091, 0.1232, 0.7273], ["N", 0.0959, 0.7899, 0.9079], ["O", 0.8754, 0.5232, 0.8106], ["O", 0.7413, 0.9252, 0.801], ["Ti", 0.3615, 0.5302, 0.9344], ["Ti", 0.2553, 0.7502, 0.8417], ["Ti", 0.9898, 0.2755, 0.7815], ["N", 0.5687, 0.7221, 0.7127], ["O", 0.9565, 0.7879, 0.8565], ["O", 0.0719, 0.017, 0.7639], ["Ti", 0.9817, 0.6658, 0.8791], ["O", 0.7725, 0.7442, 0.7582], ["Ti", 0.5467, 0.773, 0.8259], ["O", 0.2185, 0.0488, 0.8083], ["N", 0.3323, 0.9304, 0.8593], ["O", 0.8368, 0.1634, 0.6527], ["Ti", 0.5119, 0.1736, 0.9406], ["O", 0.467, 0.9985, 0.6519], ["Ti", 0.4976, 0.423, 0.7798], ["O", 0.8366, 0.5252, 0.8995], ["Ti", 0.2495, 0.4618, 0.8269], ["O", 0.654, 0.1794, 0.7475], ["O", 0.0238, 0.7007, 0.7619], ["O", 0.6349, 0.5773, 0.8076], ["O", 0.2889, 0.513, 0.7101], ["O", 0.0161, 0.0008, 0.6546], ["O", 0.4806, 0.4714, 0.6568], ["O", 0.3331, 0.1615, 0.6539], ["O", 0.0303, 0.2067, 0.6968], ["O", 0.5252, 0.0274, 0.9599], ["O", 0.9362, 0.8186, 0.8003], ["O", 0.4785, 0.7079, 0.7874], ["Ti", 0.9831, 0.9414, 0.8761], ["Ti", 0.795, 0.6316, 0.7908], ["Ti", 0.1977, 0.181, 0.7889], ["N", 0.527, 0.9098, 0.7508], ["O", 0.1608, 0.0137, 0.6999], ["N", 0.3573, 0.2499, 0.7608], ["Ti", 0.0354, 0.5688, 0.7876], ["O", 0.3366, 0.8811, 0.7046], ["Ti", 0.2977, 0.3831, 0.7343], ["O", 0.9202, 0.4125, 0.7606], ["N", 0.6697, 0.4694, 0.7063], ["O", 0.4751, 0.1266, 0.8999], ["O", 0.1414, 0.8124, 0.9617], ["O", 0.6486, 0.7604, 0.8582], ["O", 0.0016, 0.9691, 0.9607], ["O", 0.862, 0.8441, 0.9077], ["Ti", 0.7664, 0.3176, 0.8285], ["Ti", 0.1798, 0.772, 0.7308], ["O", 0.3542, 0.8594, 0.9184], ["O", 0.3465, 0.6996, 0.9599], ["Ti", 0.8325, 0.1543, 0.8967], ["O", 0.8492, 0.2916, 0.9203], ["N", 0.4781, 0.5262, 0.7506], ["O", 0.6464, 0.8651, 0.9623], ["O", 0.6658, 0.8257, 0.6531], ["Ti", 0.1961, 0.7052, 0.9343], ["O", 0.179, 0.3841, 0.9596], ["Ti", 0.7815, 0.0636, 0.8332], ["O", 0.3637, 0.158, 0.9587], ["Ti", 0.6595, 0.6331, 0.7265], ["N", 0.4625, 0.154, 0.7048], ["N", 0.6629, 0.3352, 0.9567], ["O", 0.3361, 0.3857, 0.9103], ["Ti", 0.4392, 0.7127, 0.7496], ["N", 0.7961, 0.1977, 0.8027], ["O", 0.4709, 0.519, 0.9612], ["Ti", 0.0523, 0.3947, 0.9335], ["N", 0.9669, 0.4548, 0.6569], ["O", 0.3342, 0.6303, 0.653], ["O", 0.663, 0.3594, 0.6547], ["O", 0.0272, 0.2229, 0.909], ["N", 0.6707, 0.9758, 0.9066], ["Ti", 0.5448, 0.0891, 0.8583], ["N", 0.169, 0.0683, 0.8869], ["Ti", 0.1421, 0.1586, 0.6784], ["Ti", 0.7038, 0.8703, 0.6899], ["O", 0.0291, 0.7094, 0.7034], ["O", 0.1655, 0.8617, 0.6537], ["O", 0.6689, 0.0181, 0.6985], ["O", 0.0959, 0.6208, 0.859], ["O", 0.8368, 0.8186, 0.7008], ["O", 0.1839, 0.3315, 0.6531], ["O", 0.5125, 0.7032, 0.9153], ["Ti", 0.2828, 0.9661, 0.8942], ["N", 0.1002, 0.4499, 0.8034], ["O", 0.6868, 0.4595, 0.7655], ["O", 0.184, 0.3387, 0.8568], ["O", 0.0228, 0.1593, 0.8054], ["N", 0.1888, 0.5473, 0.9152], ["N", 0.358, 0.6532, 0.839], ["Ti", 0.3313, 0.997, 0.6717], ["N", 0.5807, 0.2275, 0.8322], ["O", 0.2457, 0.6706, 0.7489], ["N", 0.8484, 0.071, 0.7548], ["O", 0.2472, 0.9419, 0.752], ["N", 0.7683, 0.201, 0.8608], ["N", 0.8698, 0.6657, 0.6554], ["Ti", 0.5284, 0.8741, 0.937], ["Ti", 0.6793, 0.8123, 0.8956], ["Ti", 0.9836, 0.8203, 0.9411], ["O", 0.8866, 0.0338, 0.8645], ["Ti", 0.8792, 0.9356, 0.7724], ["O", 0.3348, 0.3771, 0.8058], ["Ti", 0.6924, 0.0455, 0.7726], ["Ti", 0.8331, 0.498, 0.6747], ["Ti", 0.5177, 0.337, 0.6835], ["Ti", 0.3318, 0.4927, 0.6723], ["Ti", 0.1232, 0.8883, 0.7863]]}, "definitions": "The barrier for holes is the channel's valence edge less the insulator's, and that for electrons is the insulator's conduction edge less the channel's. By our own rule, the glass's valence edge passes over one filled level for every 20 anions, which in oxides usually puts it 0.2 to 0.7 eV under the highest, and with nitrogen can put it further. Its conduction edge passes over up to as many empty levels that are spread over fewer than ten atoms.", "run_times": ["r²SCAN and HSE06 on the channel's crystal (4 atoms): 11 s on 16 vCPUs (Intel Xeon).", "melt, quench and vibrations of the glass with PET-MAD, 6 runs (107 atoms): 1,959 to 2,448 s each on 4 vCPUs (AMD EPYC).", "r²SCAN relaxation of the glass in the DFT code, 6 runs (107 atoms): 174 to 356 s each on 16 vCPUs (AMD EPYC).", "levels of the glass in the DFT code, once with HSE06 and twice with dielectric-dependent PBE0, 6 runs (107 atoms): 289 to 565 s each on 16 vCPUs (AMD EPYC).", "melt and quench of the insulator on the channel with PET-MAD, 10 runs (291 atoms): 751 to 1,972 s each on 16 vCPUs (AMD EPYC, Intel Xeon).", "r²SCAN relaxation of the stack in the DFT code, 10 runs (381 atoms): 341 to 791 s each on 16 vCPUs (AMD EPYC)."]}